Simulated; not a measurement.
{"formula": "Ba3Ga3TaSi2O14", "space_group": "P321", "property": "refractive index and optical absorption", "method": {"name": "r²SCAN by independent particles, moved to HSE06's gap, without excitons, local fields, phonons or spin–orbit coupling", "program": "dft", "known_error": "In our tests on 54 crystals with direct gaps over 1.2 eV, it missed the refractive index measured below the gap by 3% on average, while Abbe numbers were about a quarter too high, and absorption near the edge was often only half the measured."}, "notes": ["The onsets share the error of HSE06's gap. In our tests on 35 oxides of early transition metals to which it gave over 4 eV, HSE06's gap was always wider than the measured one, mostly an edge of absorption, by 1.0 eV on average.", "The remaining notes are on the crystal's structure and ground state.", "In a wide-gap oxide of Ti, V, Nb, Ta, Mo or W, the gap in r²SCAN is typically 0 to 15% below the measured edge of absorption, by our tests."], "structure": {"cell": {"a": 8.538, "c": 5.195}, "sites": [["Ba", "3e", 0.4311, 0, 0], ["Ga", "3f", 0.7441, 0, 0.5], ["Ta", "1a", 0, 0, 0], ["Si", "2d", "1/3", "2/3", 0.4808], ["O", "2d", "1/3", "2/3", 0.7878], ["O", "6g", 0.1074, 0.2171, 0.7741], ["O", "6g", 0.176, 0.7014, 0.3553]], "relaxed_in": "r²SCAN", "starting_structure": "a measured one from the Crystallography Open Database"}, "values": {"refractive_index_at_long_wavelengths": 1.78, "electronic_permittivity": 3.18, "refractive_index_at_589_nm": 1.81, "refractive_index_at_589_nm_by_polarisation": {"across c": 1.8, "along c": 1.83}, "birefringence_at_long_wavelengths": 0.031, "birefringence_at_589_nm": 0.034, "abbe_number": 49, "onset_of_direct_absorption_at_1_per_μm_eV": 5.76, "onset_above_band_gap_eV": 0.13, "onset_of_direct_absorption_at_10_per_μm_eV": 6.3, "direct_absorption_at_589_nm_per_μm": 0, "efficiency_of_an_ideal_solar_cell_0.5_μm_thick_by_direct_absorption_percent": 0.0}, "ground_state": {"method": "r²SCAN", "program": "dft", "energy_above_hull_meV_per_atom": 0, "magnetic_order": "none"}, "notes_on_the_results": {"notes": ["Every transition is moved up by 1.13 eV, which makes the least direct gap 5.74 eV, as in HSE06. The band gap in HSE06 is 5.63 eV, and without phonons nothing is absorbed between the two.", "The transition across r²SCAN's least direct gap, at Γ, is weak: its Kane energy 2|p|²/m is 0.87 eV, as a mean over polarisations (0.00 across c and 2.6 along c). The first transition at that point whose mean Kane energy is 1 eV or more lies 0.78 eV higher.", "Some polarisation reaches 1 per μm at 5.74 eV, and at 5.91 eV all of them do, a spread of 0.17 eV. By axis, it is first reached at 5.91 eV across c and 5.74 eV along c.", "Up to 13 eV, the mean ε₂, smoothed, has peaks of 3.0 at 7.4 eV, 2.5 at 8.2 eV and 3.3 at 10.9 eV."]}, "run_times": {"this_property": ["HSE06 single point with band energies (23 atoms, 18 k-points, bands at 3 k-points): 36 s on 16 vCPUs (AMD EPYC).", "r²SCAN single point with independent-particle optics, 2 runs (23 atoms, 72 k-points): 39 s (1 k-point for the optics, 64 empty bands) and 22 min (90 empty bands) on 4 vCPUs (AMD EPYC).", "Together these used 1.7 vCPU-hours."]}}